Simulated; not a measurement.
{"formula": "Cu2HgSnTeS3", "space_group": "Cm", "property": "phonon spectrum", "method": {"name": "harmonic phonons by finite displacements in r²SCAN", "program": "The DFT code for the forces and phonopy 4.13 for the dynamical matrices, with our own scripts for the force constants, their interpolation and the sums", "known_error": "In our tests on crystals that r²SCAN makes metals without moments, the entropy at 298 K was typically 2% from the measured one and at worst 13% too low (13 crystals), the highest optical frequency at Γ, without any longitudinal shift, typically 4% and at worst 14% (14), and the zone's boundary wasn't tested. Those tests had phonopy's usual interpolation, and not this one, which hasn't been tested against measurement. It's least sure for the softest sound waves, which it can make too stiff or too soft, and so for the displacements, above all in layers, chains or molecules."}, "notes": ["The force constants are from frozen waves at 6 distinct wavevectors, on a superlattice that is at least 11 Å across.", "The electrons are smeared by 0.15 eV, which weakens any anomaly that comes from the Fermi surface.", "The sums over the modes are given whether or not the crystal survives to each temperature, and leave out anharmonicity, thermal expansion and the electrons' part.", "The k-points can move a metal's low modes far: in our tests a denser mesh raised one by half in one metal, and made a large imaginary one real in another.", "An instability that the Fermi surface causes between the calculated wavevectors could be missed, as could a weak one to a uniform strain.", "The Debye temperature is that of a Debye spectrum with the same mean frequency, and can lie far from the usual one, which rests on the sound waves.", "Wavevectors q are in the reciprocal axes of the conventional cell. After ≡ comes the shortest equivalent one.", "The values leave out spin–orbit coupling.", "The remaining notes are on the crystal's structure and ground state.", "r²SCAN puts Cu's and Ag's filled d levels too high, so such a compound's gap is typically 0.6 to 1.1 eV too narrow, and can close."], "caution": "Some of these results are doubtful; see the notes after them.", "values": {"has_imaginary_modes": false, "highest_frequency_cm-1": 329, "optical_frequencies_at_gamma_cm-1": [38, 43, 51, 71, 79, 83, 123, 123, 132, 152, 153, 187, 214, 220, 238, 251, 253, 262, 297, 299, 322], "frequencies_at_zone_boundary_cm-1": {"q = (0, 0, 1/2)": [25, 33, 40, 50, 57, 66, 67, 76, 100, 110, 129, 131, 149, 153, 183, 221, 225, 244, 248, 251, 264, 297, 301, 329], "q = (1, 0, 0) ≡ (0, 1, 0)": [30, 34, 36, 43, 54, 54, 67, 74, 111, 114, 124, 133, 143, 154, 189, 219, 226, 237, 247, 258, 264, 296, 299, 329], "q = (1, 0, 1/2)": [32, 33, 37, 45, 54, 58, 67, 76, 111, 120, 121, 138, 145, 153, 184, 216, 220, 241, 245, 258, 266, 294, 301, 324], "q = (1/2, 1/2, 1/2)": [36, 38, 44, 54, 62, 72, 76, 78, 107, 111, 119, 129, 145, 155, 185, 221, 237, 240, 244, 254, 264, 292, 314, 324], "q = (1/2, 1/2, 0)": [37, 38, 42, 54, 65, 69, 76, 81, 99, 109, 123, 132, 145, 156, 181, 220, 240, 242, 248, 249, 264, 291, 316, 321]}, "dispersion_cm-1": {"(ζ, 0, 0)": {"ζ = 0": [0, 0, 0, 38, 43, 51, 71, 79, 83, 123, 123, 132, 152, 153, 187, 214, 220, 238, 251, 253, 262, 297, 299, 322], "ζ = 1/4*": [20, 24, 38, 39, 54, 57, 70, 79, 84, 121, 125, 132, 152, 153, 183, 221, 224, 242, 250, 250, 262, 298, 299, 323], "ζ = 1/2*": [27, 35, 42, 43, 62, 67, 73, 80, 93, 117, 123, 133, 149, 154, 181, 222, 240, 240, 243, 251, 262, 299, 301, 325], "ζ = 3/4*": [30, 37, 40, 44, 61, 61, 71, 71, 110, 113, 123, 133, 146, 154, 185, 220, 231, 239, 247, 259, 260, 297, 300, 328], "ζ = 1": [30, 34, 36, 43, 54, 54, 67, 74, 111, 114, 124, 133, 143, 154, 189, 219, 226, 237, 247, 258, 264, 296, 299, 329]}, "(0, ζ, 0)": {"ζ = 0": [0, 0, 0, 38, 43, 51, 71, 79, 83, 123, 123, 132, 152, 153, 187, 214, 220, 238, 251, 253, 262, 297, 299, 322], "ζ = 1/4*": [17, 19, 35, 44, 46, 54, 70, 78, 83, 121, 124, 133, 149, 154, 187, 216, 223, 240, 249, 257, 263, 291, 307, 321], "ζ = 1/2*": [29, 34, 39, 46, 58, 63, 72, 81, 83, 117, 125, 134, 145, 155, 187, 219, 225, 243, 245, 259, 264, 289, 312, 321], "ζ = 3/4*": [33, 35, 38, 49, 53, 60, 67, 76, 102, 115, 125, 134, 143, 154, 188, 220, 226, 239, 246, 259, 264, 292, 306, 326], "ζ = 1": [30, 34, 36, 43, 54, 54, 67, 74, 111, 114, 124, 133, 143, 154, 189, 219, 226, 237, 247, 258, 264, 296, 299, 329]}, "(0, 0, ζ)": {"ζ = 0": [0, 0, 0, 38, 43, 51, 71, 79, 83, 123, 123, 132, 152, 153, 187, 214, 220, 238, 251, 253, 262, 297, 299, 322], "ζ = 1/8*": [13, 15, 27, 39, 44, 52, 70, 78, 82, 124, 124, 132, 152, 152, 186, 216, 220, 239, 251, 253, 262, 297, 299, 323], "ζ = 1/4*": [21, 26, 41, 44, 48, 62, 68, 76, 80, 124, 126, 131, 151, 153, 184, 221, 221, 241, 250, 252, 263, 297, 300, 325], "ζ = 3/8*": [24, 32, 41, 48, 54, 66, 68, 77, 87, 119, 128, 131, 149, 153, 183, 221, 224, 243, 248, 251, 264, 297, 301, 327], "ζ = 1/2": [25, 33, 40, 50, 57, 66, 67, 76, 100, 110, 129, 131, 149, 153, 183, 221, 225, 244, 248, 251, 264, 297, 301, 329]}}, "density_of_states": {"bin_width_cm-1": 20, "percent_of_modes": [0, 10, 10, 13, 3, 6, 9, 8, 0, 4, 2, 7, 12, 4, 4, 4, 4]}, "mean_frequency_cm-1": 157, "mean_frequency_by_element_cm-1": {"Cu": 109, "Hg": 57, "Sn": 134, "Te": 119, "S": 242}, "debye_temperature_of_the_mean_frequency_K": 301, "widest_gap_cm-1": 25, "branch_groups": [{"branches": 14, "range_cm-1": [0, 156], "kinetic_energy_percent": {"Cu": 39, "Hg": 21, "Te": 18, "Sn": 15}}, {"branches": 1, "range_cm-1": [181, 189], "kinetic_energy_percent": {"Te": 45, "Sn": 44}}, {"branches": 6, "range_cm-1": [214, 266], "kinetic_energy_percent": {"S": 89}}, {"branches": 3, "range_cm-1": [288, 329], "kinetic_energy_percent": {"S": 86, "Sn": 14}}], "zero_point_energy_meV_per_atom": 29.2, "vibrational_free_energy_meV_per_atom": {"50 K": 28, "100 K": 22, "200 K": -2, "298 K": -37, "600 K": -186, "1000 K": -444}, "vibrational_entropy_J_per_K_mol_atoms": {"50 K": 6.9, "100 K": 15.9, "200 K": 29.3, "298 K": 38.4, "600 K": 55.3, "1000 K": 67.9}, "isochoric_heat_capacity_J_per_K_mol_atoms": {"50 K": 9.5, "100 K": 16.4, "200 K": 21.9, "298 K": 23.4, "600 K": 24.6, "1000 K": 24.8}, "isochoric_specific_heat_at_298_K_J_per_g_K": 0.28, "mean_on_site_force_constant_N_per_m": {"Cu": 54, "Hg": 62, "Sn": 177, "Te": 129, "S": 120}, "rms_displacement_along_one_axis_at_298_K_Å": {"Cu": 0.139, "Hg": 0.152, "Sn": 0.102, "Te": 0.108, "S": 0.108}, "rms_displacement_along_one_axis_at_0_K_Å": {"Cu": 0.055, "Hg": 0.045, "Sn": 0.039, "Te": 0.039, "S": 0.053}, "rms_displacement_by_axis_at_298_K_Å": {"Cu": {"a": 0.139, "b": 0.136, "c": 0.138}, "Hg": {"a": 0.144, "b": 0.166, "c": 0.137}, "Sn": {"a": 0.103, "b": 0.106, "c": 0.099}, "Te": {"a": 0.107, "b": 0.114, "c": 0.111}, "S": {"a": 0.108, "b": 0.11, "c": 0.105}}}, "structure": {"cell": {"a": 8.133, "b": 8.127, "c": 6.918, "beta": 125.11}, "sites": [["Cu", "4b", 0, 0.2234, 0], ["Hg", "2a", 0.4889, 0, 0.4655], ["Sn", "2a", 0.9668, 0, 0.4674], ["Te", "2a", 0.3774, 0, 0.7744], ["S", "2a", 0.8794, 0, 0.7538], ["S", "4b", 0.3453, 0.2612, 0.1969]], "relaxed_in": "r²SCAN", "starting_structure": "a calculated one from the Open Quantum Materials Database"}, "ground_state": {"method": "r²SCAN", "program": "dft", "energy_above_hull_meV_per_atom": 70, "magnetic_order": "none"}, "notes_on_the_results": {"notes": ["For the interpolation, each force constant is shared among its pair's periodic images, with weights that fall as the seventh power of their distance, and the shares are then adjusted to meet Born and Huang's conditions of rotational invariance and zero stress. That leaves the modes at the superlattice's own wavevectors as they were calculated.", "The zone's boundary is listed only where a wave doubles the cell. The softest mode there has 69% of its kinetic energy on Hg and 11% on Cu, and moves the atoms mostly along b. Hg moves furthest.", "It's calculated as a metal, without LO–TO splitting, so if the real crystal has a gap, the top of each band of modes may be too low.", "The dispersion's lines are in the reciprocal axes of the conventional cell, and run from Γ up to the wave that doubles the primitive cell. A point with * is interpolated, which is least sure for the lowest branches, and can make a real mode imaginary, or an imaginary one real."]}, "run_times": {"this_property": ["r²SCAN single point, 121 runs: from 21 s (8 atoms, 576 k-points) to 72 s (16 atoms, 288 k-points) on 16 vCPUs (AMD EPYC), summing to 88 min.", "phonopy, phonon spectrum and thermal properties from given force constants (8 atoms): 2 s on 4 vCPUs (AMD EPYC).", "phonopy, phonon spectrum and thermal properties from given force constants (8 atoms): 2 s on 1 vCPU (Intel Xeon).", "phonopy, phonon density of states from given force constants (8 atoms): 1 s on 1 vCPU (Intel Xeon).", "phonopy, phonon dispersion from given force constants (8 atoms): 1 s on 1 vCPU (Intel Xeon).", "Together these used 23 vCPU-hours."]}}